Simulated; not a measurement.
{"formula": "IrO(Se2O5)(SeO3)", "space_group": "Cc", "property": "relaxed structure and formation energy", "method": {"name": "r²SCAN+rVV10", "program": "The DFT code, and the DFT code for spin–orbit coupling, in r²SCAN's locally collinear form", "known_error": "On layered crystals in our tests, it missed measured formation enthalpies by 0.08 eV per atom and volumes by 1.9% on average. Its competing phases and elements may have used any of our builds. Put on one zero, their energies agreed within 0.13 meV per atom in nine of ten, but about one magnetic run in fifty ended in another state."}, "notes": ["The values with spin–orbit coupling rest on a further run, with no atom moved and the spins started along c. All the others leave it out.", "The hull is built from a list of measured and predicted phases of these elements, in the same method. Most of those were relaxed by a learned potential and then loosely by DFT, which in a few left the potential's cell as it was.", "In our tests the cohesive energies of 22 transition metals missed by 0.4 eV per atom on average, and a compound carries its elements' errors in proportion.", "A label such as Se1 counts that element's sites, in the structure's order.", "The formation energy is relative to fcc Ir, trigonal Se and O₂ molecules.", "Our list of phases has no other structure of this formula, so none was compared.", "Its two gaps alone don't show whether spin–orbit coupling has inverted the bands.", "Without a U, the gap in r²SCAN+rVV10 of a compound with moments on an open d shell can be several times too narrow.", "The magnetic orders were compared without spin–orbit coupling, which is strong on Ir, and can change which is lowest.", "r²SCAN+rVV10 can choose the wrong magnetic order, or give one to a crystal that really has none."], "structure": {"cell": {"a": 13.622, "b": 6.416, "c": 9.042, "beta": 115.46}, "sites": [["Ir", "4a", 0, 0.2416, 0], ["Se", "4a", 0.1087, 0.1571, 0.3972], ["Se", "4a", 0.2632, 0.4385, 0.8318], ["Se", "4a", 0.3858, 0.0983, 0.1251], ["O", "4a", 0.0378, 0.0549, 0.4987], ["O", "4a", 0.1353, 0.3282, 0.0921], ["O", "4a", 0.1847, 0.0262, 0.8783], ["O", "4a", 0.2873, 0.2914, 0.7071], ["O", "4a", 0.3465, 0.3467, 0.0422], ["O", "4a", 0.3459, 0.3366, 0.3687], ["O", "4a", 0.4425, 0.0277, 0.9946], ["O", "4a", 0.4907, 0.3094, 0.7025], ["O", "4a", 0.5022, 0.1919, 0.2829]], "relaxed_in": "r²SCAN+rVV10", "before_relaxation": {"source": "a calculated one from the Alexandria database", "space_group": "Cc", "cell": {"a": 15.034, "b": 6.516, "c": 9.474, "beta": 117.8}, "sites": [["Ir", "4a", 0, 0.2455, 0], ["Se", "4a", 0.1049, 0.1399, 0.3911], ["Se", "4a", 0.276, 0.4447, 0.8341], ["Se", "4a", 0.3903, 0.092, 0.1244], ["O", "4a", 0.0359, 0.0426, 0.4868], ["O", "4a", 0.126, 0.338, 0.0994], ["O", "4a", 0.1773, 0.0428, 0.8811], ["O", "4a", 0.2908, 0.2938, 0.7091], ["O", "4a", 0.3542, 0.3416, 0.0431], ["O", "4a", 0.3557, 0.3356, 0.3675], ["O", "4a", 0.4422, 0.0229, 0.9987], ["O", "4a", 0.4937, 0.3213, 0.6969], ["O", "4a", 0.4993, 0.1755, 0.2887]]}}, "values": {"formation_energy_eV_per_atom": -0.644, "energy_above_hull_meV_per_atom": 110, "cohesive_energy_eV_per_atom": 3.82, "band_gap_eV": 0.11, "gap_is_direct": false, "least_direct_gap_eV": 0.18, "density_g_per_cm3": 5.34, "volume_Å3_per_atom": 13.72, "magnetic_order": "ferromagnetic", "kind_of_order_is_decided_in_this_method": true, "net_moment_μB_per_formula_unit": 1.0, "formation_energy_with_spin_orbit_eV_per_atom": -0.652, "band_gap_with_spin_orbit_eV": 0.16, "dimensions_of_bonding": 2, "is_polar": true, "nearest_neighbours_Å": {"Se–O": 1.61, "Ir–O": 1.75}, "neighbours": {"Ir": "6 O at 1.75 to 2.02 Å [IrO₆ octahedron, uneven bonds, angles 85 to 95°]", "Se1, Se2 and Se3": "3 O at 1.61 to 1.84 Å [SeO₃ trigonal pyramid]", "O1, O6, O7, O8 and O9": "1 Se at 1.72 to 1.82 Å and 1 Ir at 1.92 to 2.02 Å (Se–O–Ir 119 to 138°)", "O2": "1 Ir at 1.75 Å", "O3 and O4": "1 Se at 1.61 to 1.62 Å", "O5": "2 Se at 1.74 and 1.84 Å (132° apart)"}, "lowest_mixture_of_other_formulas": [{"formula": "SeO2", "space_group": "P4_2/mbc", "share_of_atoms": 0.692, "formation_energy_eV_per_atom": -0.753, "structure_is_from": "the Materials Project"}, {"formula": "IrO2", "space_group": "P4_2/mnm", "share_of_atoms": 0.231, "formation_energy_eV_per_atom": -0.987, "structure_is_from": "the Materials Project"}, {"formula": "O2", "space_group": "C2/m", "share_of_atoms": 0.077, "formation_energy_eV_per_atom": -0.068, "structure_is_from": "the Materials Project"}], "energy_above_that_mixture_meV_per_atom": 110}, "notes_on_the_results": {"notes": ["DFT reaches this structure both by itself and after a learned potential has taken the relaxation's first steps. No distortion of lower symmetry was looked for, except any that an order of spins or orbitals brings, so the crystal may be unstable against one.", "Through its 6 O, Ir shares corners with 5 Se. Through its 3 O, Se1 shares corners with 2 Ir. Through its 3 O, Se2 shares corners with 1 Ir and 1 Se (Se–O–Se 132°). Through its 3 O, Se3 shares corners with 2 Ir and 1 Se (Se–O–Se 132°).", "The strongest bonds, judged by their lengths, form layers, and the shortest contact between those is Se–O at 2.59 Å.", "The band gap is indirect, from a point near k = (0.04, 0.38, −0.3) to a point near k = (0.7, 0.16, 0.26). Both edges of the gap belong to the majority spin. The least direct gap within one spin lies at a point near k = (0.59, 0.18, 0.32). Here k is in the reciprocal axes of the conventional cell.", "Spin–orbit coupling takes its largest spin moment from 0.51 to 0.34 μB.", "The two runs' gaps are 0.16 eV with the coupling and 0.11 eV without it. The gap with the coupling is given as it stands, so its difference from the ground state's own gap includes the change of PAW data. The run with the coupling was started afresh, and also from larger moments. The starts ended within 0.1 meV per atom of each other, and the first is given. The spins' common axis was held where it started, and another may be lower in energy.", "With spin–orbit coupling, Ir's spin density can point many ways within each atom, and r²SCAN has no unique form for that. The run with it takes the locally collinear form, which follows the spin's direction at each point. The gap and Ir's spin can depend strongly on that choice, and on the code. The projected form, which is the DFT code's default and takes only the spin along one axis, tends to give narrower gaps, and the multicollinear form wider ones. None is known to be the most accurate. We haven't tested this form's energies or densities of states against another code."]}, "run_times": {"relaxation_and_ground_state": ["The learned potential PET-MAD, first guess at the structure, which DFT may not use (26 atoms): 23 s on 4 vCPUs (AMD EPYC).", "r²SCAN+rVV10 single point, 23 runs: from 9 s (26 atoms, 60 k-points, light settings) to 78 s (52 atoms, 50 k-points, spin-polarised, light settings) on 16 vCPUs (AMD EPYC), summing to 14 min.", "r²SCAN+rVV10 relaxation, 8 runs (spin-polarised): from 16 s (26 atoms, 30 k-points, 2 steps) to 6.0 min (52 atoms, 30 k-points, 14 steps) on 16 vCPUs (AMD EPYC), summing to 16 min.", "r²SCAN+rVV10 single point with band energies, 3 runs (26 atoms, 108 k-points, spin-polarised): from 53 s (bands at 34 k-points) to 1.7 min (bands at 152 k-points) on 16 vCPUs (AMD EPYC), summing to 3.8 min.", "r²SCAN+rVV10 single point with band energies (26 atoms, 36 k-points, bands at 19 k-points, spin-polarised): 42 s on 16 vCPUs (Intel Xeon).", "r²SCAN+rVV10+SOC single point with band energies, 2 runs (26 atoms, 36 k-points, bands at 19 k-points, with a search for the band edges over many further k-points): 3.9 to 4.3 min each on 16 vCPUs (Intel Xeon).", "Together these used 11 vCPU-hours."]}}